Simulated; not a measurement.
{"formula": "YCd4O(BO3)3", "space_group": "Cm", "property": "surface energy and band edges", "of": {"face": "(1 1 1)", "terminations": ["O, with O at 0.15 Å and Cd at 0.60 Å beneath it as cut", "2 O, with OB at 0.17 Å beneath it as cut"]}, "method": {"name": "r²SCAN on a slab", "program": "dft"}, "notes": ["The slab's two sides differ, so its energy and stress are their means, and any pair of numbers is in the order of the terminations.", "The slab is bare and stoichiometric. A learned potential (PET-OMat) chose its cut.", "The remaining notes are on the crystal's structure and ground state.", "The gap in r²SCAN is typically 20 to 30% too narrow, by our tests."], "caution": "Some of these results are doubtful; see the notes after them.", "structure": {"cell": {"a": 7.924, "b": 15.726, "c": 3.491, "beta": 99.99}, "sites": [["Y", "2a", 0.0006, 0, -0.0041], ["Cd", "4b", 0.1401, 0.3882, 0.3351], ["Cd", "4b", 0.2615, 0.184, 0.6337], ["B", "2a", 0.3693, 0, 0.7062], ["B", "4b", 0.4513, 0.3039, 0.0868], ["O", "2a", 0.195, 0, 0.5832], ["O", "2a", 0.8236, 0, 0.4231], ["O", "4b", 0.0879, 0.1417, 0.0681], ["O", "4b", 0.2901, 0.324, 0.8919], ["O", "4b", 0.4556, 0.0763, 0.7671], ["O", "4b", 0.476, 0.2323, 0.3129]], "relaxed_in": "r²SCAN", "starting_structure": "a measured one from the Crystallography Open Database", "slab": {"atoms": 108, "thickness_A": 17.5, "surface_cell": {"a": 8.8, "b": 9.2, "gamma": 65.3}}}, "values": {"mean_surface_energy_J_per_m2": null, "ionisation_energy_eV": null, "electron_affinity_eV": null}, "ground_state": {"method": "r²SCAN", "program": "dft", "energy_above_hull_meV_per_atom": 5, "magnetic_order": "none"}, "notes_on_the_results": {"notes": ["As cut, the slab has an electric field inside, from a polar cut or from charge that passes between its sides, and it wasn't relaxed. Another termination of this face needn't have one. Such a field tilts a slab's levels, and makes its energy depend on its thickness. So its figures are unreliable, and none is given as a value.", "The cut breaks 9.5 Cd–O (2.30 to 2.37 Å), 2.7 Y–O (2.23 to 2.34 Å) and 1.4 B–O (1.37 Å) bonds per nm², besides 4.1 Cd–O (2.69 to 2.77 Å) contacts, for the two new faces together."], "on_the_method": {"known_error": "None applies, since it gives no value."}}, "run_times": {"this_property": ["The learned potential PET-OMat, first guess at the structure, which DFT may not use (18 atoms): 16 s on 4 vCPUs (AMD EPYC).", "The learned potential PET-OMat, screening and relaxations of candidate slabs, 5 runs (at most 128 atoms): from 2.1 min (1 face) to 8.7 min (12 faces) on 16 vCPUs (AMD EPYC), summing to 28 min.", "r²SCAN single point, 12 runs: from 14 s (36 atoms, 18 k-points, cell with vacuum) to 5.7 min (108 atoms, 42 k-points, cell with vacuum) on 16 vCPUs (AMD EPYC), summing to 19 min.", "r²SCAN single point, 6 runs: from 19 s (18 atoms, 63 k-points) to 29 s (18 atoms, 81 k-points) on 4 vCPUs (AMD EPYC), summing to 2.4 min.", "r²SCAN relaxation in a fixed cell, 2 runs (15 k-points, cell with vacuum): 34 s (36 atoms, 7 steps) and 51 s (54 atoms, 9 steps) on 16 vCPUs (AMD EPYC).", "r²SCAN single point with band energies (54 atoms, 18 k-points, bands at 38 k-points, cell with vacuum): 73 s on 16 vCPUs (AMD EPYC).", "r²SCAN single point with band energies, 2 runs (18 atoms, bands at 1 k-point): 16 s (45 k-points) and 18 s (48 k-points) on 4 vCPUs (AMD EPYC).", "HSE06 single point with band energies (18 atoms, 48 k-points, bands at 1 k-point): 16 s on 16 vCPUs (AMD EPYC).", "HSE06 single point (36 atoms, 8 k-points, cell with vacuum): 64 s on 16 vCPUs (AMD EPYC).", "Together these used 14 vCPU-hours.", "These runs were for 5 cuts of its faces together."]}}